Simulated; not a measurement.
{"fragment": "CH3CH(CH3)NC", "formula": "C4H7N", "face": "Ni(111)", "about": "Part of a network of reactions for the thermal atomic layer deposition of Ni on itself. The slab was cut from the crystal at rev-vdW-DF2's lattice (a = 3.497 Å), and is 6.1 Å thick, with its lowest 50% of atoms held. It's a magnet in rev-vdW-DF2, with up to 0.7 μB on an atom, and the learned potentials that proposed its structures take no spin. In rev-vdW-DF2's tests of this slab with Cl, CO and an adatom, a finer k-mesh than the energies' moved an energy of adsorption by up to 0.01 eV (0.8%), a wider cell (where the site was the same) by 0.007 eV (0.4%), and more held layers by 0.01 eV (0.6%), where the percentages are of those energies' mean size. r²SCAN+rVV10 makes the clean slab a stronger magnet than rev-vdW-DF2 does (0.81 μB an atom against 0.65), and can stand apart on it: counted from CH₄ and H₂, it puts a C atom 0.48 eV higher, against at most 0.13 on the pure metals without spin.", "method": "Plane-wave PAW DFT. rev-vdW-DF2 made the structures and vibrations, from starts that learned potentials proposed, and r²SCAN+rVV10, optB88-vdW and RPBE are single points on those structures. optB88-vdW is close kin to rev-vdW-DF2, so their agreement shows little, and RPBE has no dispersion, so it binds large fragments too weakly. A star marks what is adsorbed. Each fragment is alone in its cell on a clean face, where a film that grows is crowded and rough. Energies are electronic, with no zero-point energy unless they say so. The slab is Ni64, with its lowest 32 atoms held, in a cell of 0.85 nm² by 25 Å, with a dipole correction. Its k-mesh is 2×2 shifted for structures and 3×3 shifted for energies, which are extrapolated from a Gaussian smearing of 0.2 eV. Each energy had a search for lower electronic states. rev-vdW-DF2's also tested for a magnet, and the other methods have spin only where it found one. Free molecules and solids were relaxed in rev-vdW-DF2 too, in cells and meshes of their own, and each method has one cutoff for them and the slab. Atoms count as bonded within 1.22 times the sum of their covalent radii plus 0.1 Å, and hollows of different stacking aren't told apart. Wavenumbers are with the slab held still, so by the reduced mass the stretch of a bond to one of its atoms is too low, by up to about half where that atom is much the lighter.", "search": "The learned potential PET-MAD relaxed 112 starts, which were made by docking it at random sites. It then tried 96 changes to the lowest. Another learned potential relaxed 144 more starts. DFT relaxed 5 of the proposed structures.", "known_errors": ["Against 9 binding energies of H, O and small molecules on Ru, Rh and Ir, derived from measurements, the mean absolute error was 0.33 eV (29% of the mean size) in rev-vdW-DF2, 0.49 (43%) in r²SCAN+rVV10, 0.33 (29%) in optB88-vdW and 0.29 (25%) in RPBE. In rev-vdW-DF2, all of them were too strong. RPBE's error is mostly that of NH₃ and two alkanes, which it binds too weakly or not at all. In rev-vdW-DF2, 7 differences between them of over 0.2 eV (0.61 on average) were 25% off, and 100% had the right sign. So rev-vdW-DF2 missed our pass mark (0.2 eV and 25%, with differences under 50% off and 85% right in sign). Trends between faces are barely tested. No measured case had a halogen, a precursor or a large ligand, or was on Mo or a compound.", "A random 75 early fragments were searched again, about three times as hard and from another seed. In rev-vdW-DF2 that found a state over 0.1 eV lower (3% of a mean formation energy) in 6 of them, by at most 0.8 eV. The larger ones among them had had about 50 to 65 starts on PET-MAD, where later ones have 112."], "formation_energy_eV": {"reaction": "4 CH4(g) + NH3(g) → CH3CH(CH3)NC* + 6 H2(g)", "rev-vdW-DF2": 3.12, "r²SCAN+rVV10": 3.72, "optB88-vdW": 3.03, "RPBE": 4.55, "range": "1.52 eV, 42% of their mean size (0.69 eV without RPBE)", "signs": "agree"}, "in_rev-vdW-DF2": {"bonded": "C to 3 Ni", "bonds_to_the_slab_Å": {"C1–Ni(s)": [1.93, 1.95, 1.96]}, "own_bonds_Å": {"C1–N2": 1.22, "N2–C3": 1.45, "C3–C5": 1.53, "C3–C9": 1.53}, "bader_charge_e": -0.25, "bader_charges_e": {"C1": 0.45, "N2": -1.23, "C3": 0.41, "C5": 0.03, "C9": 0.03}, "work_function_eV": {"clean": 5.33, "with_it": 4.41}, "d_band_centre_of_the_bonded_atoms_when_clean_eV": -1.46, "moment_of_the_cell_μB": {"clean": 41.45, "with_it": 40.28}, "largest_move_of_a_slab_atom_Å": 0.08, "wavenumbers_cm-1": "51 55 62 107 122 238 252 268 286 353 361 410 497 791 887 908 923 1094 1106 1141 1292 1310 1342 1360 1422 1428 1435 1450 1776 2922 2929 2939 2997 3006 3024 3025", "poses_and_their_eV_above_it_on_the_structures_mesh": [["C to 3 Ni", 0.0], ["C to 3 Ni", 0.03]], "structure_Å": "C1 0.00 0.00 1.38; N2 -0.01 0.05 2.60; C3 0.89 -0.03 3.73; H4 0.27 0.12 4.63; C5 1.93 1.08 3.65; H6 1.46 2.07 3.58; H7 2.57 1.06 4.55; H8 2.57 0.94 2.77; C9 1.52 -1.43 3.79; H10 2.14 -1.52 4.69; H11 0.75 -2.21 3.81; H12 2.16 -1.59 2.90; Ni(s) 1.24 -0.70 0.05; Ni(s) -0.01 1.45 0.06; Ni(s) -1.24 -0.70 0.08"}, "run_times": ["a search for a fragment's poses with the learned potential PET-MAD (76 atoms): 488 s on 16 vCPUs (AMD EPYC).", "relaxations with a learned potential, and not DFT (76 atoms): 24 s on one shared H100.", "rev-vdW-DF2 relaxation of a slab, 6 runs (64 to 76 atoms): 78 to 732 s each on 16 vCPUs (AMD EPYC, Intel Xeon).", "rev-vdW-DF2 single point on a slab, with a search for lower electronic states, 3 runs (64 to 76 atoms): 123 to 237 s each on 16 vCPUs (AMD EPYC).", "r²SCAN+rVV10 single point on a slab, with a search for lower electronic states, 2 runs (64 to 76 atoms): 745 to 859 s each on 16 vCPUs (AMD EPYC, Intel Xeon).", "optB88-vdW single point on a slab, with a search for lower electronic states, 2 runs (64 to 76 atoms): 410 to 463 s each on 16 vCPUs (Intel Xeon).", "RPBE single point on a slab, with a search for lower electronic states, 2 runs (64 to 76 atoms): 187 to 327 s each on 16 vCPUs (Intel Xeon).", "rev-vdW-DF2 force constants of an adsorbate by finite differences in the DFT code, 2 runs (76 atoms): 718 to 2,915 s each on 16 vCPUs (AMD EPYC, Intel Xeon)."]}